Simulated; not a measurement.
{"formula": "BaSr2MgSi2O8", "space_group": "P-3m1", "property": "infrared spectrum", "method": {"name": "r²SCAN, from the harmonic vibrations at Γ and the Born charges", "program": "dft", "known_error": "In our tests of r²SCAN on 200 measured infrared and Raman lines of 41 crystals, half of the frequencies were within 1.6% and nine in ten within 7%, soft ones worst, but no intensity was compared with a measurement."}, "notes": ["By symmetry, the optical modes are 5A1g + 6Eg, seen in Raman spectra alone; 6A2u + 7Eu, seen in infrared spectra alone; and A1u + A2g, seen in neither.", "The lines are at their harmonic, transverse frequencies. Stability away from Γ wasn't calculated. Intensities are areas, averaged over directions and for a mole of the formula as it's written. A relative one has the largest as 100, and is null where symmetry forbids the line. Brackets give the direction of the field that is absorbed. Only the main shares of the kinetic energy are given. A line with no motion named may still stretch bonds.", "The remaining notes are on the crystal's structure and ground state.", "The gap in r²SCAN is typically 20 to 30% too narrow, by our tests."], "structure": {"cell": {"a": 5.495, "c": 7.02}, "sites": [["Ba", "1a", 0, 0, 0], ["Sr", "2d", "1/3", "2/3", 0.3381], ["Mg", "1b", 0, 0, 0.5], ["Si", "2d", "1/3", "2/3", 0.7706], ["O", "2d", "1/3", "2/3", 0.9988], ["O", "6i", 0.1751, 0.8249, 0.6771]], "relaxed_in": "r²SCAN", "starting_structure": "a calculated one from the Materials Project"}, "values": {"infrared_active_lines": 13, "strongest_line_cm-1": 887, "its_intensity_km_per_mol": 2705, "total_intensity_km_per_mol": 8846, "highest_polar_longitudinal_frequency_cm-1": 1078, "lines": [{"frequency_cm-1": 73, "symmetry": "Eu (⊥ c)", "relative_intensity": 8, "raman_active": false, "kinetic_energy": "Ba 62%, O 27%"}, {"frequency_cm-1": 86, "symmetry": "A2g", "relative_intensity": null, "raman_active": false, "kinetic_energy": "O 100%", "motion": "turns SiO₄ groups"}, {"frequency_cm-1": 117, "symmetry": "Eg", "relative_intensity": null, "raman_active": true, "kinetic_energy": "Sr 78%, O 17%"}, {"frequency_cm-1": 139, "symmetry": "Eu (⊥ c)", "relative_intensity": 34, "raman_active": false, "kinetic_energy": "Sr 54%, O 36%"}, {"frequency_cm-1": 142, "symmetry": "A2u (∥ c)", "relative_intensity": 1, "raman_active": false, "kinetic_energy": "Ba 66%, Sr 26%"}, {"frequency_cm-1": 142, "symmetry": "A1g", "relative_intensity": null, "raman_active": true, "kinetic_energy": "Sr 92%"}, {"frequency_cm-1": 151, "symmetry": "Eg", "relative_intensity": null, "raman_active": true, "kinetic_energy": "O 73%, Sr 20%"}, {"frequency_cm-1": 169, "symmetry": "A1u", "relative_intensity": null, "raman_active": false, "kinetic_energy": "O 100%", "motion": "turns SiO₄ groups"}, {"frequency_cm-1": 176, "symmetry": "Eu (⊥ c)", "relative_intensity": 7, "raman_active": false, "kinetic_energy": "O 80%", "motion": "turns SiO₄ groups"}, {"frequency_cm-1": 209, "symmetry": "A2u (∥ c)", "relative_intensity": 23, "raman_active": false, "kinetic_energy": "O 39%, Sr 38%"}, {"frequency_cm-1": 213, "symmetry": "Eg", "relative_intensity": null, "raman_active": true, "kinetic_energy": "O 83%, Si 16%", "motion": "shifts SiO₄ groups"}, {"frequency_cm-1": 289, "symmetry": "A1g", "relative_intensity": null, "raman_active": true, "kinetic_energy": "O 65%, Si 30%", "motion": "shifts SiO₄ groups"}, {"frequency_cm-1": 333, "symmetry": "Eu (⊥ c)", "relative_intensity": 28, "raman_active": false, "kinetic_energy": "Mg 54%, O 45%"}, {"frequency_cm-1": 361, "symmetry": "A2u (∥ c)", "relative_intensity": 22, "raman_active": false, "kinetic_energy": "Mg 84%", "motion": "stretches Mg–O"}, {"frequency_cm-1": 367, "symmetry": "Eu (⊥ c)", "relative_intensity": 13, "raman_active": false, "kinetic_energy": "O 70%, Mg 29%", "motion": "bends SiO₄ groups"}, {"frequency_cm-1": 386, "symmetry": "Eg", "relative_intensity": null, "raman_active": true, "kinetic_energy": "O 98%", "motion": "bends SiO₄ groups"}, {"frequency_cm-1": 504, "symmetry": "Eu (⊥ c)", "relative_intensity": 15, "raman_active": false, "kinetic_energy": "O 58%, Si 36%", "motion": "bends SiO₄ groups"}, {"frequency_cm-1": 507, "symmetry": "Eg", "relative_intensity": null, "raman_active": true, "kinetic_energy": "O 71%, Si 29%", "motion": "bends SiO₄ groups"}, {"frequency_cm-1": 509, "symmetry": "A2u (∥ c)", "relative_intensity": 11, "raman_active": false, "kinetic_energy": "O 66%, Si 33%", "motion": "bends SiO₄ groups"}, {"frequency_cm-1": 554, "symmetry": "A1g", "relative_intensity": null, "raman_active": true, "kinetic_energy": "O 79%, Si 19%", "motion": "bends SiO₄ groups"}, {"frequency_cm-1": 866, "symmetry": "Eg", "relative_intensity": null, "raman_active": true, "kinetic_energy": "O 58%, Si 42%", "motion": "stretches Si–O antisymmetrically"}, {"frequency_cm-1": 874, "symmetry": "A2u (∥ c)", "relative_intensity": 3, "raman_active": false, "kinetic_energy": "O 98%", "motion": "stretches Si–O symmetrically"}, {"frequency_cm-1": 884, "symmetry": "A1g", "relative_intensity": null, "raman_active": true, "kinetic_energy": "O 100%", "motion": "stretches Si–O symmetrically"}, {"frequency_cm-1": 887, "symmetry": "Eu (⊥ c)", "relative_intensity": 100, "raman_active": false, "kinetic_energy": "O 60%, Si 40%", "motion": "stretches Si–O antisymmetrically"}, {"frequency_cm-1": 999, "symmetry": "A2u (∥ c)", "relative_intensity": 61, "raman_active": false, "kinetic_energy": "O 58%, Si 41%", "motion": "stretches Si–O antisymmetrically"}, {"frequency_cm-1": 1013, "symmetry": "A1g", "relative_intensity": null, "raman_active": true, "kinetic_energy": "O 54%, Si 46%", "motion": "stretches Si–O antisymmetrically"}]}, "ground_state": {"method": "r²SCAN", "program": "dft", "energy_above_hull_meV_per_atom": 0, "magnetic_order": "none"}, "notes_on_the_results": {"notes": ["The Born charges, as means over directions and each element's atoms, are 2.70 for Ba, 2.55 for Sr, 2.25 for Mg, 2.88 for Si and −1.98 for O."]}, "run_times": {"this_property": ["r²SCAN DFPT Γ-point phonons, permittivity and Born charges with their ground state (14 atoms, 72 k-points, 72-point k-mesh for the density and further k-points of its own for the field's response): 21 s on 16 vCPUs (AMD EPYC)."]}}